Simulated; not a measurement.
{"formula": "BaV2F8", "space_group": "C2/m", "property": "refractive index and optical absorption", "method": {"name": "r²SCAN+U by independent particles, moved to HSE06's gap, without excitons, local fields, phonons or spin–orbit coupling", "program": "dft", "known_error": "We have no test on magnets, and in our tests on 54 other crystals with direct gaps over 1.2 eV, it missed the refractive index measured below the gap by 3% on average."}, "notes": ["In a magnet one shift for all transitions is crude, and those within an ion's own shell, which colour many such crystals, are missing.", "The onsets share the error of HSE06's gap. In our tests on 44 magnetic insulators of 3d metals, HSE06 missed the measured gap, mostly an edge of absorption, by 0.7 eV on average, and was usually too wide.", "The remaining notes are on the crystal's structure and ground state.", "In our tests on five chlorides and bromides, the gap in r²SCAN with a U was up to 1.5 eV too narrow. We have tested no fluoride, whose gap may be several eV too narrow.", "r²SCAN+U can choose the wrong magnetic order, or give one to a crystal that really has none.", "With a U, an order of the d orbitals can distort a crystal far more than it really does."], "structure": {"cell": {"a": 9.157, "b": 8.989, "c": 3.964, "beta": 114.57}, "sites": [["Ba", "2a", 0, 0, 0], ["V", "4h", 0, 0.3275, 0.5], ["F", "4g", 0, 0.3195, 0], ["F", "4i", 0.3494, 0, 0.3429], ["F", "8j", 0.1496, 0.1698, 0.6453]], "relaxed_in": "r²SCAN+U (U = 1 eV on V)", "starting_structure": "a calculated one from the Alexandria database"}, "values": {"refractive_index_at_long_wavelengths": 1.57, "electronic_permittivity": 2.46, "refractive_index_at_589_nm": 1.58, "refractive_index_at_589_nm_by_polarisation": {"at 8° from a": 1.55, "nearly perpendicular to the ab plane": 1.56, "along b": 1.63}, "birefringence_at_long_wavelengths": 0.08, "birefringence_at_589_nm": 0.086, "abbe_number": 57, "onset_of_direct_absorption_at_1_per_μm_eV": 3.68, "onset_above_band_gap_eV": 0.08, "onset_of_direct_absorption_at_10_per_μm_eV": 6.44, "direct_absorption_at_589_nm_per_μm": 0, "efficiency_of_an_ideal_solar_cell_0.5_μm_thick_by_direct_absorption_percent": 0.6}, "ground_state": {"method": "r²SCAN+U", "program": "dft", "energy_above_hull_meV_per_atom": 64, "magnetic_order": "antiferromagnetic"}, "notes_on_the_results": {"notes": ["Every transition is moved up by 1.80 eV, which makes the least direct gap 3.60 eV, as in HSE06. That is also its band gap, to within 0.02 eV.", "The transition across r²SCAN+U's least direct gap is forbidden or nearly so: its Kane energy 2|p|²/m is under 0.01 eV. No transition at that point up to 3.0 eV higher has a mean Kane energy of 1 eV.", "Some polarisation reaches 1 per μm at 3.66 eV, and each has done so by 6.49 eV. But they don't all reach it at once until 6.77 eV.", "Up to 11 eV, the mean ε₂, smoothed by 0.1 eV, has 5 peaks, of which the lowest in energy and the most prominent are 0.14 at 5.1 eV, 0.37 at 6.8 eV, 0.64 at 8.0 eV and 3.2 at 10.0 eV.", "The remaining notes are on the crystal's structure and ground state.", "The crystal's relaxation began in space group Immm with 11 atoms in the primitive cell, and didn't keep that symmetry."]}, "run_times": {"this_property": ["HSE06 single point with band energies (22 atoms, 45 k-points, bands at 7 k-points, spin-polarised): 1.9 min on 16 vCPUs (AMD EPYC).", "r²SCAN+U single point with independent-particle optics (22 atoms, 144 k-points, 187 bands, k·p interpolation between the k-points, spin-polarised): 1.8 min on 16 vCPUs (AMD EPYC).", "r²SCAN+U single point with independent-particle optics (22 atoms, 144 k-points, 1 k-point for the optics, 62 empty bands, spin-polarised): 64 s on 16 vCPUs (AMD EPYC).", "Together these used 77 vCPU-minutes."]}}